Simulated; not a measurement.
{"formula": "Cs2Mg3I8", "space_group": "C2/m", "property": "electric field gradients and quadrupole couplings", "method": {"name": "r²SCAN+rVV10", "program": "dft", "known_error": "In our tests on 74 crystals, 83 quadrupole couplings of various elements lay typically 10% from the measured ones, and within 25% four times in five, though small ones can be far off."}, "notes": ["The gradients are for atoms at rest. Vzz is the tensor's principal value of largest size. A coupling is the size of eQVzz/h, for the isotope's tabulated quadrupole moment Q (Stone, IAEA, INDC(NDS)-0833, 2021). A site's number counts its element's sites in the structure's order.", "Spin–orbit coupling is left out, which can move the gradients at and beside I. In our tests it moved some heavy elements' by next to nothing, and Bi's in Bi₂Se₃ by over half.", "The remaining notes are on the crystal's structure and ground state.", "The gap of a halide in r²SCAN+rVV10 is typically 25 to 35% too narrow, by our tests.", "With spin–orbit coupling a gap in r²SCAN+rVV10 is usually too narrow, so it needn't be nearer the real one than the gap without."], "values": {"sites": {"Cs": {"Vzz_1e21_V_per_m2": -8.23, "asymmetry": 0.17, "isotope": "133Cs", "quadrupole_coupling_size_MHz": 0.683, "highest_NQR_line_MHz": 0.146}, "Mg1": {"Vzz_1e21_V_per_m2": 0.58, "asymmetry": 0.02, "isotope": "25Mg", "quadrupole_coupling_size_MHz": 2.79, "highest_NQR_line_MHz": 0.838}, "Mg2": {"Vzz_1e21_V_per_m2": -0.32, "asymmetry": 0.04, "isotope": "25Mg", "quadrupole_coupling_size_MHz": 1.53, "highest_NQR_line_MHz": 0.458}, "I1": {"Vzz_1e21_V_per_m2": -3.92, "asymmetry": 0.46, "Vzz_axis": "at 53° to its shortest bond (to Mg)", "isotope": "127I", "quadrupole_coupling_size_MHz": 65.3, "highest_NQR_line_MHz": 18.8}, "I2": {"Vzz_1e21_V_per_m2": -22.9, "asymmetry": 0.19, "Vzz_axis": "at 87° to its shortest bond (to Mg)", "isotope": "127I", "quadrupole_coupling_size_MHz": 381, "highest_NQR_line_MHz": 113}, "I3": {"Vzz_1e21_V_per_m2": -20.3, "asymmetry": 0.28, "Vzz_axis": "at 85° to its shortest bond (to Mg)", "isotope": "127I", "quadrupole_coupling_size_MHz": 338, "highest_NQR_line_MHz": 99.9}}}, "structure": {"cell": {"a": 18.392, "b": 8.571, "c": 7.466, "beta": 106.32}, "sites": [["Cs", "4i", 0.2562, 0, 0.8304], ["Mg", "2a", 0, 0, 0], ["Mg", "4h", 0, 0.2604, 0.5], ["I", "4i", 0.0931, 0, 0.3936], ["I", "4i", 0.3995, 0, 0.5622], ["I", "8j", 0.0893, 0.2405, 0.889]], "relaxed_in": "r²SCAN+rVV10", "starting_structure": "a calculated one from the Alexandria database"}, "ground_state": {"method": "r²SCAN+rVV10", "program": "dft", "energy_above_hull_meV_per_atom": 65, "magnetic_order": "none"}, "notes_on_the_results": {"notes": ["By Löwdin's projections, I1's p orbital along the axis of Vzz holds 1.88 electrons, and the two across it 1.87 each on average; I2's p orbital along the axis of Vzz holds 1.95 electrons, and the two across it 1.84 each on average; I3's p orbital along the axis of Vzz holds 1.90 electrons, and the two across it 1.83 each on average. These counts move charge from anions to cations, so they compare only between sites with like neighbours, and to about 0.03 electron. In our tests an imbalance of under 0.2 electron followed the gradient poorly."]}, "run_times": {"this_property": ["r²SCAN+rVV10 single point with electric field gradients (13 atoms, 75 k-points): 20 s on 16 vCPUs (Intel Xeon).", "r²SCAN+rVV10 single point (13 atoms, 75 k-points): 34 s on 16 vCPUs (Intel Xeon).", "Together these used 14 vCPU-minutes."]}}